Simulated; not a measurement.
{"formula": "CsBiVCl6", "space_group": "P312", "property": "relaxed structure and formation energy", "method": {"name": "r²SCAN+U+rVV10 (U = 1 eV on V)", "program": "dft", "known_error": "On oxides and halides with a U in our tests, it missed measured formation enthalpies by 0.03 eV per atom and volumes by 2% on average. Its competing phases and elements may have used any of our builds. Put on one zero, their energies agreed within 0.13 meV per atom in nine of ten, but about one magnetic run in fifty ended in another state."}, "notes": ["A learned potential took the relaxation's first steps, and DFT finished it. No distortion of lower symmetry was looked for, except any that an order of spins or orbitals brings, so the crystal may be unstable against one.", "The values with spin–orbit coupling rest on a further run, with no atom moved and the spins started along c. All the others leave it out. In our tests on four compounds of Pb, formation energies lay 0.12 eV per atom below measured enthalpies on average without the coupling, and 0.03 below with it.", "The hull is built from a list of measured and predicted phases of these elements, in the same method. Most of those were relaxed by a learned potential and then loosely by DFT, which in a few left the potential's cell as it was.", "The energies of the metals with a U, and of O₂, F₂ and Cl₂, each have a shift that is fitted to measured formation enthalpies.", "The formation energy is relative to bcc Cs, rhombohedral Bi, V's fitted energy and Cl₂'s fitted energy.", "Our list of phases has no other structure of this formula, so none was compared.", "In our tests on five chlorides and bromides, the gap in r²SCAN with a U was up to 1.5 eV too narrow.", "With spin–orbit coupling a gap in r²SCAN+U+rVV10 is usually too narrow, so it needn't be nearer the real one than the gap without.", "r²SCAN+U+rVV10 can choose the wrong magnetic order, or give one to a crystal that really has none."], "caution": "Some of these results are doubtful; see the notes after them.", "structure": {"cell": {"a": 6.754, "c": 7.691}, "sites": [["Cs", "1a", 0, 0, 0], ["Bi", "1d", "1/3", "2/3", 0.5], ["V", "1f", "2/3", "1/3", 0.5], ["Cl", "6l", 0.3788, 0.0239, 0.3069]], "relaxed_in": "r²SCAN+U+rVV10 (U = 1 eV on V)", "before_relaxation": {"source": "a calculated one from the Alexandria database", "space_group": "P312", "cell": {"a": 6.894, "c": 7.753}, "sites": [["Cs", "1a", 0, 0, 0], ["Bi", "1d", "1/3", "2/3", 0.5], ["V", "1f", "2/3", "1/3", 0.5], ["Cl", "6l", 0.3873, 0.027, 0.3106]]}}, "values": {"formation_energy_eV_per_atom": -1.564, "energy_above_hull_meV_per_atom": 50, "band_gap_eV": 2.54, "gap_is_direct": true, "least_direct_gap_eV": 2.54, "density_g_per_cm3": 3.31, "volume_Å3_per_atom": 33.76, "magnetic_order": "ferromagnetic", "kind_of_order_is_decided_in_this_method": false, "net_moment_μB_per_formula_unit": 3.0, "formation_energy_with_spin_orbit_eV_per_atom": -1.516, "band_gap_with_spin_orbit_eV": 1.48, "dimensions_of_bonding": 3, "is_polar": false, "nearest_neighbours_Å": {"V–Cl": 2.51, "Bi–Cl": 2.72, "Cs–Cl": 3.43}, "neighbours": {"Cs": "6 Cl at 3.43 Å [CsCl₆ octahedron, angles 78 to 105°]", "Bi": "6 Cl at 2.72 Å [BiCl₆ octahedron, angles 79 to 96°]", "V": "6 Cl at 2.51 Å [VCl₆ octahedron, angles 88 to 96°]", "Cl": "1 V at 2.51 Å, 1 Bi at 2.72 Å (V–Cl–Bi 96°) and 1 Cs at 3.43 Å"}, "shortest_distances_of_other_pairs_Å": {"Bi–V": 3.9}, "lowest_mixture_of_other_formulas": [{"formula": "CsBi2Cl7", "space_group": "Pnma", "share_of_atoms": 0.556, "formation_energy_eV_per_atom": -1.429, "structure_is_by_analogy": true}, {"formula": "CsVCl3", "space_group": "P6_3/mmc", "share_of_atoms": 0.278, "formation_energy_eV_per_atom": -1.98, "structure_is_from": "the Materials Project"}, {"formula": "VCl2", "space_group": "P-3m1", "share_of_atoms": 0.167, "formation_energy_eV_per_atom": -1.623, "structure_is_from": "the Materials Project"}], "energy_above_that_mixture_meV_per_atom": 50}, "notes_on_the_results": {"notes": ["Another state ties with parallel spins, which are shown by convention.", "The lowest orders that were compared lie within 1 meV per magnetic atom of each other, so in this method the crystal would order only below about 10 K, if at all, unless other pairs of spins couple more strongly.", "Through its 6 Cl, Bi shares edges with 3 V. Through its 6 Cl, V shares edges with 3 Bi. That count leaves out Cs.", "The magnetic order is undecided, since the lowest states are too close to rank with confidence.", "The gap depends on the order: in r²SCAN+U+rVV10 and on the same k-points, another state, with opposed spins and no net moment, has a gap that is 0.09 eV wider.", "Occupations of the d shells' natural orbitals, out of 1 for each spin, with U = 1 eV on V: V, majority 0.99 × 3, 0.15 × 2 and minority 0.12 × 2, 0.03 × 3.", "The band gap is direct, at A. Both edges of the gap belong to the majority spin."]}, "run_times": {"relaxation_and_ground_state": ["The learned potential PET-OMat, first guess at the structure, which DFT may not use (9 atoms): 8 s on 4 vCPUs (AMD EPYC).", "r²SCAN+U+rVV10 single point, 7 runs (spin-polarised): from 14 s (9 atoms, 3×3×3 k-mesh, light settings) to 33 s (9 atoms, 150 k-points) on 4 vCPUs (Intel Xeon), summing to 2.3 min.", "r²SCAN+U+rVV10 single point, 2 runs (spin-polarised): 12 s (9 atoms, 192 k-points) and 33 s (18 atoms, 96 k-points) on 16 vCPUs (Intel Xeon).", "r²SCAN+U+rVV10 relaxation (9 atoms, 48 k-points, spin-polarised, 5 steps): 9 s on 16 vCPUs (Intel Xeon).", "r²SCAN+U+rVV10 single point (9 atoms, 3×3×3 k-mesh, light settings): 24 s on 4 vCPUs (Intel Xeon).", "r²SCAN+U+rVV10 single point with band energies, 2 runs (9 atoms, 192 k-points, spin-polarised): 13 s (bands at 3 k-points) and 22 s (bands at 33 k-points) on 16 vCPUs (Intel Xeon).", "r²SCAN+U+rVV10 single point with band energies (9 atoms, 3×3×3 k-mesh, bands at 11 k-points, spin-polarised): 26 s on 4 vCPUs (Intel Xeon).", "r²SCAN+U+rVV10+SOC single point with band energies, 2 runs (9 atoms, 3×3×3 k-mesh): 18 s (with a search for the band edges over many further k-points) and 24 s (bands at 11 k-points) on 16 vCPUs (Intel Xeon).", "Together these used 48 vCPU-minutes."]}}